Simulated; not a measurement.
{"formula": "SiTe3", "space_group": "Pnma", "property": "phonon spectrum", "method": {"name": "harmonic phonons by finite displacements in r²SCAN+rVV10", "program": "Our DFT code for the forces and phonopy 4.13 for the interpolation, with our own scripts for the force constants and sums", "known_error": "In our tests of r²SCAN, 11 of 136 crystals with a measured structure had an imaginary mode, and in 7 crystals whose lowest mode was at 20i to 73i cm⁻¹, VASP's lay within 9 cm⁻¹ of it."}, "notes": ["The force constants are from frozen waves at 8 distinct wavevectors, on a superlattice that is at least 12 Å across. The softest waves were calculated again with more k-points.", "The electrons are smeared by 0.15 eV, which weakens any anomaly that comes from the Fermi surface.", "The zone's boundary is listed only where a wave doubles the cell.", "In a metal an imaginary mode can depend on the functional: in our test on a compound without moments, one of about 70i cm⁻¹ in r²SCAN was a real 75 in PBEsol.", "The k-points can move a metal's low modes far: in our tests a denser mesh raised one by half in one metal, and made a large imaginary one real in another.", "The dispersion's lines are in the reciprocal axes of the conventional cell, and run from Γ up to the wave that doubles the primitive cell. A point with * is interpolated, which is least sure for the lowest branches, and can make a real mode imaginary. A mode with * that lies below the lowest calculated one may be the interpolation's own error.", "A negative frequency is an imaginary one.", "Wavevectors q are in the reciprocal axes of the conventional cell.", "The values leave out spin–orbit coupling."], "caution": "Some of these results are doubtful; see the notes after them.", "structure": {"cell": {"a": 6.456, "b": 11.274, "c": 7.327}, "sites": [["Si", "4c", 0.0143, 0.25, 0.0864], ["Te", "4c", 0.1206, 0.25, 0.4176], ["Te", "8d", 0.1395, 0.0719, 0.9069]], "relaxed_in": "r²SCAN+rVV10", "starting_structure": "a calculated one from the Alexandria database"}, "values": {"has_imaginary_modes": true, "most_imaginary_frequency_cm-1": -20, "most_imaginary_at": "q = (0, 0, 1/2)", "highest_frequency_cm-1": 386, "optical_frequencies_at_gamma_cm-1": [20, 22, 23, 25, 36, 37, 39, 40, 44, 45, 47, 47, 49, 50, 52, 73, 73, 75, 80, 86, 89, 91, 94, 108, 109, 136, 139, 148, 150, 170, 173, 178, 179, 312, 316, 324, 332, 333, 338, 339, 342, 356, 361, 370, 373], "frequencies_at_zone_boundary_cm-1": {"q = (0, 0, 1/2)": [-20, -20, 22, 22, 26, 26, 36, 36, 37, 37, 42, 42, 47, 47, 48, 48, 54, 54, 72, 72, 76, 76, 88, 88, 94, 94, 107, 107, 138, 138, 149, 149, 171, 171, 178, 178, 315, 315, 329, 329, 335, 335, 342, 342, 365, 365, 370, 370], "q = (0, 1/2, 1/2)": [-17, -17, 22, 22, 33, 33, 36, 36, 40, 40, 43, 43, 48, 48, 49, 49, 63, 63, 67, 67, 79, 79, 86, 86, 88, 88, 107, 107, 138, 138, 149, 149, 174, 174, 175, 175, 315, 315, 330, 330, 338, 338, 339, 339, 365, 365, 367, 367], "q = (1/2, 0, 1/2)": [-13, -13, 17, 17, 34, 34, 39, 39, 40, 40, 47, 47, 54, 54, 55, 55, 62, 62, 74, 74, 75, 75, 87, 87, 87, 87, 96, 96, 147, 147, 149, 149, 171, 171, 179, 179, 318, 318, 330, 330, 331, 331, 346, 346, 371, 371, 386, 386], "q = (1/2, 0, 0)": [10, 10, 14, 14, 31, 31, 33, 33, 40, 40, 47, 47, 50, 50, 51, 51, 63, 63, 74, 74, 83, 83, 85, 85, 90, 90, 94, 94, 146, 146, 148, 148, 171, 171, 179, 179, 320, 320, 327, 327, 330, 330, 341, 341, 375, 375, 380, 380], "q = (0, 1/2, 0)": [14, 14, 19, 19, 28, 28, 35, 35, 38, 38, 40, 40, 46, 46, 49, 49, 64, 64, 66, 66, 81, 81, 82, 82, 88, 88, 108, 108, 138, 138, 149, 149, 174, 174, 174, 174, 314, 314, 333, 333, 334, 334, 339, 339, 363, 363, 365, 365], "q = (1/2, 1/2, 1/2)": [15, 15, 15, 15, 34, 34, 34, 34, 48, 48, 48, 48, 57, 57, 57, 57, 67, 67, 67, 67, 84, 84, 84, 84, 87, 87, 87, 87, 148, 148, 148, 148, 175, 175, 175, 175, 322, 322, 322, 322, 340, 340, 340, 340, 378, 378, 378, 378], "q = (1/2, 1/2, 0)": [21, 21, 21, 21, 30, 30, 30, 30, 44, 44, 44, 44, 53, 53, 53, 53, 71, 71, 71, 71, 85, 85, 85, 85, 87, 87, 87, 87, 148, 148, 148, 148, 174, 174, 174, 174, 322, 322, 322, 322, 338, 338, 338, 338, 376, 376, 376, 376]}, "dispersion_cm-1": {"(ζ, 0, 0)": {"ζ = 0": [0, 0, 0, 20, 22, 23, 25, 36, 37, 39, 40, 44, 45, 47, 47, 49, 50, 52, 73, 73, 75, 80, 86, 89, 91, 94, 108, 109, 136, 139, 148, 150, 170, 173, 178, 179, 312, 316, 324, 332, 333, 338, 339, 342, 356, 361, 370, 373], "ζ = 1/4*": [-14, 7, 17, 20, 29, 30, 31, 33, 34, 42, 44, 45, 47, 48, 49, 50, 53, 60, 73, 74, 77, 78, 84, 84, 92, 94, 102, 102, 141, 143, 148, 150, 170, 172, 178, 179, 316, 318, 326, 328, 333, 334, 340, 340, 367, 368, 375, 377], "ζ = 7/24*": [-14, 5, 20, 20, 27, 32, 32, 33, 34, 42, 45, 47, 48, 49, 50, 50, 55, 63, 73, 74, 76, 79, 84, 84, 92, 94, 99, 101, 142, 144, 148, 150, 170, 172, 178, 179, 316, 320, 326, 326, 332, 333, 340, 340, 369, 371, 376, 378], "ζ = 1/2": [10, 10, 14, 14, 31, 31, 33, 33, 40, 40, 47, 47, 50, 50, 51, 51, 63, 63, 74, 74, 83, 83, 85, 85, 90, 90, 94, 94, 146, 146, 148, 148, 171, 171, 179, 179, 320, 320, 327, 327, 330, 330, 341, 341, 375, 375, 380, 380]}, "(0, ζ, 0)": {"ζ = 0": [0, 0, 0, 20, 22, 23, 25, 36, 37, 39, 40, 44, 45, 47, 47, 49, 50, 52, 73, 73, 75, 80, 86, 89, 91, 94, 108, 109, 136, 139, 148, 150, 170, 173, 178, 179, 312, 316, 324, 332, 333, 338, 339, 342, 356, 361, 370, 373], "ζ = 5/24*": [-5, 8, 21, 24, 25, 26, 27, 33, 35, 38, 41, 42, 43, 46, 48, 52, 53, 55, 74, 75, 75, 77, 85, 89, 89, 91, 108, 109, 136, 138, 148, 150, 171, 173, 177, 178, 312, 315, 326, 333, 333, 338, 339, 341, 357, 362, 369, 371], "ζ = 1/4*": [-4, 9, 22, 25, 26, 27, 28, 32, 35, 38, 41, 41, 42, 46, 48, 51, 54, 57, 73, 76, 76, 76, 85, 89, 89, 90, 108, 109, 137, 138, 148, 150, 171, 173, 177, 177, 313, 315, 327, 333, 334, 338, 338, 341, 358, 362, 368, 370], "ζ = 1/2": [14, 14, 19, 19, 28, 28, 35, 35, 38, 38, 40, 40, 46, 46, 49, 49, 64, 64, 66, 66, 81, 81, 82, 82, 88, 88, 108, 108, 138, 138, 149, 149, 174, 174, 174, 174, 314, 314, 333, 333, 334, 334, 339, 339, 363, 363, 365, 365]}, "(0, 0, ζ)": {"ζ = 0": [0, 0, 0, 20, 22, 23, 25, 36, 37, 39, 40, 44, 45, 47, 47, 49, 50, 52, 73, 73, 75, 80, 86, 89, 91, 94, 108, 109, 136, 139, 148, 150, 170, 173, 178, 179, 312, 316, 324, 332, 333, 338, 339, 342, 356, 361, 370, 373], "ζ = 1/4*": [-15, 6, 14, 15, 23, 24, 33, 34, 35, 40, 42, 44, 45, 47, 49, 50, 50, 54, 72, 73, 74, 80, 87, 88, 92, 94, 107, 108, 136, 139, 148, 149, 170, 172, 178, 179, 313, 316, 325, 332, 332, 339, 340, 341, 360, 364, 370, 372], "ζ = 5/12*": [-21, -17, 20, 22, 23, 29, 35, 36, 36, 37, 42, 43, 47, 47, 48, 48, 53, 54, 72, 72, 75, 77, 88, 88, 94, 94, 107, 107, 137, 138, 149, 149, 171, 171, 178, 178, 314, 315, 328, 330, 334, 336, 341, 342, 364, 365, 370, 371], "ζ = 1/2": [-20, -20, 22, 22, 26, 26, 36, 36, 37, 37, 42, 42, 47, 47, 48, 48, 54, 54, 72, 72, 76, 76, 88, 88, 94, 94, 107, 107, 138, 138, 149, 149, 171, 171, 178, 178, 315, 315, 329, 329, 335, 335, 342, 342, 365, 365, 370, 370]}}, "density_of_states": {"bin_width_cm-1": 20, "percent_of_modes": [3, 13, 17, 10, 11, 2, 1, 7, 8, 0, 0, 0, 0, 0, 0, 4, 10, 3, 8, 1], "percent_imaginary": 2.4}, "mean_frequency_cm-1": null, "zero_point_energy_meV_per_atom": null, "vibrational_entropy_J_per_K_mol_atoms": null, "isochoric_heat_capacity_J_per_K_mol_atoms": null}, "ground_state": {"method": "r²SCAN+rVV10", "program": "our DFT code", "energy_above_hull_meV_per_atom": 73, "magnetic_order": "none"}, "notes_on_the_results": {"notes": ["There are imaginary modes at 3 of the 8 wavevectors that were calculated. The lowest calculated mode is 20i cm⁻¹ at q = (0, 0, 1/2). It has 100% of its kinetic energy on Te. Te moves furthest. So the crystal, as calculated, would probably distort at 0 K, unless zero-point motion prevents it. Heat can make such a structure stable, which harmonic phonons can't show.", "The sums over the modes don't count as values, since they need every mode to be real. With every imaginary mode, which is 2.4% of all, taken as a real one of the same size, the sums over the zone give a mean frequency of 145 cm⁻¹, a zero-point energy of 26.9 meV per atom, and at 298 K an entropy of 45.2 and a heat capacity of 23.4 J/(K·mol of atoms). The lowest gap in the spectrum runs from 109 to 136 cm⁻¹.", "It's calculated as a metal, without LO–TO splitting, so if the real crystal has a gap, the top of each band of modes may be too low.", "The remaining notes are on the crystal's structure and ground state.", "The ground state's bands, in r²SCAN+rVV10, touch or overlap only slightly, and that functional can close a real gap."]}, "run_times": {"this_property": ["Our DFT code, r²SCAN+rVV10 single point, 108 runs: from 12 s (16 atoms, 96 k-points) to 2.1 min (32 atoms, 96 k-points) on 16 vCPUs, summing to 2.1 h.", "phonopy, phonon spectrum and thermal properties from given force constants (16 atoms): 2 s on 4 vCPUs (AMD EPYC).", "phonopy, phonon density of states from given force constants (16 atoms): 2 s on 4 vCPUs (AMD EPYC).", "phonopy, phonon dispersion from given force constants (16 atoms): 2 s on 4 vCPUs (AMD EPYC).", "Together these used 34 vCPU-hours."]}}